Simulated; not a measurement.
{"title": "The residual resistivity of TaN (rock salt) with vacancies on sites of Ta, 12.0 for each 100 of all its sites, which is 24% of its Ta sites", "composition, at.%": {"Ta": 43.2, "N": 56.8}, "the perfect crystal": "TaN (rock salt), Fm-3m (225)", "series": ["The residual resistivity of TaN (rock salt) with vacancies on sites of Ta", "The residual resistivity of TaN (rock salt) with defects, about 12 for each 100 of all the crystal's sites", "The residual resistivity of nitrides with vacancies on sites of the other element, about 12 for each 100 of all the crystal's sites"], "method": "The Kubo–Greenwood formula, summed by our own script on the levels and velocities of plane-wave PAW DFT in VASP 6.6.1, in r²SCAN, PBEsol and LDA, all on structures that PBEsol relaxed at 520 eV on 2×2×2 k-points. Each method has one self-consistent run on each cell, on 8 other inequivalent k-points, at 400 eV, with a Gaussian smearing of 0.1 eV and the PBE PAW datasets N and Ta. The runs have no spin, and no moments were tried. A periodic cell conducts perfectly by itself, so each one's conductivity, as a mean over directions, was summed with an added scattering rate η of 0.1 to 0.5 eV (a Lorentzian's half width), and fitted to 1/(ρ + aη) + cη. The result is the cells' mean ρ, and the extrapolation is our own. The atoms are at rest, so it leaves out phonons, as well as grain boundaries, surfaces, spin–orbit coupling and localisation beyond the cell.", "structures found by": "Three supercells of different shapes each had 104 Ta and 104 N sites. In each, 25 random Ta atoms were taken out. Each cell was shaken and relaxed on the learned potential PET-MAD, and PBEsol then relaxed its atoms and its cell. The disorder is frozen in, and wasn't annealed. We didn't calculate whether the crystal would hold so much, or would hold it in this form, so a real film may instead have other defects, clusters or a second phase.", "our tests": "We compared about 680 of our results with about 3 defects for each 100 sites, in PBEsol, with the dilute limit by another method and program, which they needn't match exactly. In hosts with ample carriers, about 530 defects with no spin gave a median of 0.99 times that limit, with four fifths between 0.78 and 1.22 times, and all between 0.3 and 2.5. Another 70 weak scatterers, whose limit is under 5 µΩ·cm, gave 0.8 to 2.3 times, and 34 that were run with spin 0.2 to 1.9. In semimetals and other hosts with few carriers, 46 gave 0.1 to 3.3 times. That leaves out the cases that we call unresolved and ten whose guests lay in another place, and no larger amount was compared. The functionals share these errors, so their spread is no bound on them.", "lab check": "This method narrowly passed its lab check on crystals. r²SCAN (or PBEsol, for three with moments) was off by a factor of 1.32 on average, where our limit for passing is 1.35, against the measured residual resistivities of 21 crystals with 2 to 26% of vacancies or solutes. It gave 0.6 to 1.3 times the measured value, but 3.5 times for one nitride whose perfect crystal is unstable. It put in the right order all ten pairs that differ only in amount, and whose measured values differ by over 20%. None had interstitials or exchanged atoms, and none was of NiAl, TiN, Ru, Mo, Rh or Ir.", "doubts": ["Some of these results are doubtful; see the notes after them."], "results": {"r²SCAN": {"the residual resistivity, in µΩ·cm": 326, "the same from each cell alone, µΩ·cm": [276, 340, 361], "the same from η of 0.2 to 0.6 eV, µΩ·cm": 309, "the same for the perfect crystal, which should give zero, µΩ·cm": 15.5, "states at the Fermi level, per eV and atom": 0.18, "the perfect crystal's states there": 0.33}, "PBEsol": {"the residual resistivity, in µΩ·cm": 278, "the same from each cell alone, µΩ·cm": [244, 290, 298], "the same from η of 0.2 to 0.6 eV, µΩ·cm": 265, "the same for the perfect crystal, which should give zero, µΩ·cm": 13.6, "states at the Fermi level, per eV and atom": 0.2, "the perfect crystal's states there": 0.34}, "LDA": {"the residual resistivity, in µΩ·cm": 276, "the same from each cell alone, µΩ·cm": [244, 289, 296], "the same from η of 0.2 to 0.6 eV, µΩ·cm": 264, "the same for the perfect crystal, which should give zero, µΩ·cm": 13.5, "states at the Fermi level, per eV and atom": 0.2, "the perfect crystal's states there": 0.34}}, "the methods' range, as % of their mean": 17, "the resistivity over the number of defects for each 100 of all the sites, µΩ·cm": {"r²SCAN": 27, "PBEsol": 23, "LDA": 23}, "each element's rough share of the states at the Fermi level within the atoms' spheres, in r²SCAN, %": {"Ta": 83, "N": 17}, "the relaxed cells, in PBEsol": {"density, g/cm³": 12.5, "the perfect crystal's density, g/cm³": 15.4, "swelling over the perfect crystal with as many sites, % by volume (unsure by 0.5 points or more)": -4.1, "the largest principal strain of any cell against the perfect crystal, at equal volumes, % (unsure by up to 2 points)": 1.0, "rms move of the atoms from their sites, Å": 0.17, "shortest and typical distance from an atom of the first element to the nearest of the second, Å": {"Ta–Ta": [2.77, 2.91], "Ta–N": [1.83, 2.04], "N–N": [2.64, 2.91]}}, "the first cell": {"vectors, Å": [[10.748, 6.48, -0.025], [-6.428, 8.63, -6.511], [-4.311, 6.458, 10.859]], "atoms, Å": [["N", -2.18, 4.26, 0.1], ["N", -4.26, 10.75, -4.31], ["N", -2.18, 12.85, -4.28], ["N", 6.52, 6.5, 2.19], ["N", 8.63, 8.65, 2.12], ["N", 0.0, 4.21, 2.06], ["N", 2.16, 10.85, -2.18], ["N", 4.29, 12.89, -2.07], ["N", -4.31, 8.64, -2.32], ["N", -0.01, 6.46, -0.04], ["N", 2.07, 8.78, 0.15], ["N", 4.29, 10.89, -0.04], ["N", -4.3, 6.58, 0.01], ["N", 2.16, 6.46, 2.2], ["N", 4.29, 8.68, 2.16], ["N", 6.49, 10.73, 2.14], ["N", -2.17, 6.42, 2.12], ["N", -4.13, 12.74, -2.32], ["N", 4.3, 6.5, 4.37], ["N", 6.42, 8.66, 4.3], ["N", -2.12, 4.21, 4.35], ["N", -2.13, 10.77, -2.17], ["N", -0.01, 13.0, -2.35], ["N", 2.33, 15.07, -2.22], ["N", -6.44, 10.75, -2.15], ["N", -2.07, 8.62, 0.08], ["N", -0.01, 10.68, 0.04], ["N", 2.14, 13.0, -0.04], ["N", 4.2, 15.18, 0.11], ["N", -4.26, 10.75, 0.02], ["N", 0.03, 8.67, 2.14], ["N", 2.17, 10.71, 2.09], ["N", 4.18, 13.04, 2.12], ["N", -4.25, 8.56, 2.11], ["N", 0.0, 6.5, 4.51], ["N", 2.13, 8.72, 4.32], ["N", 4.21, 10.73, 4.35], ["N", -4.4, 6.58, 4.36], ["N", -4.28, 15.14, 0.02], ["N", 4.26, 8.63, 6.52], ["N", 6.4, 10.82, 6.53], ["N", -2.16, 6.43, 6.51], ["N", -2.15, 12.91, -0.05], ["N", -0.05, 15.17, -0.03], ["N", 2.15, 17.26, 0.02], ["N", -6.51, 12.89, 0.05], ["N", -2.13, 10.68, 2.09], ["N", -0.07, 12.98, 1.98], ["N", 2.15, 15.13, 2.18], ["N", -6.5, 10.75, 2.08], ["N", -2.1, 8.67, 4.38], ["N", -0.07, 10.71, 4.38], ["N", 2.2, 13.02, 4.29], ["N", 4.26, 15.13, 4.43], ["N", -4.3, 10.74, 4.48], ["N", 0.01, 8.55, 6.45], ["N", 2.15, 10.86, 6.42], ["N", 4.28, 12.95, 6.41], ["N", -4.23, 8.58, 6.52], ["N", -6.39, 15.0, 2.11], ["N", 2.1, 8.65, 8.63], ["N", 4.25, 10.83, 8.68], ["N", -4.26, 6.52, 8.64], ["N", -4.27, 12.99, 2.16], ["N", -2.16, 15.09, 2.14], ["N", 0.04, 17.2, 2.14], ["N", -8.47, 12.83, 1.99], ["N", -2.12, 13.08, 4.18], ["N", -0.04, 15.14, 4.28], ["N", 2.13, 17.34, 4.36], ["N", -6.48, 12.97, 4.37], ["N", -2.15, 10.77, 6.44], ["N", -0.02, 12.89, 6.43], ["N", 2.14, 15.12, 6.6], ["N", -6.51, 10.81, 6.48], ["N", -2.18, 8.66, 8.64], ["N", 0.04, 10.69, 8.55], ["N", 2.06, 12.89, 8.56], ["N", 4.22, 14.96, 8.7], ["N", 0.19, 4.31, -2.14], ["N", -6.47, 17.16, 4.41], ["N", 6.36, 4.34, -0.07], ["N", 8.79, 6.45, 0.06], ["N", 0.09, 2.12, 0.01], ["N", -4.32, 15.06, 4.42], ["N", -2.22, 17.35, 4.33], ["N", -0.06, 19.38, 4.21], ["N", -8.54, 15.16, 4.42], ["N", -4.21, 12.98, 6.46], ["N", -2.21, 15.16, 6.46], ["N", -0.08, 17.32, 6.47], ["N", -4.24, 6.47, -4.21], ["N", 2.08, 6.44, -2.37], ["N", 4.47, 8.82, -2.17], ["N", 6.47, 10.86, -2.21], ["N", -2.23, 6.48, -2.18], ["N", 2.04, 4.13, 0.21], ["N", 3.86, 6.5, -0.42], ["N", 6.56, 8.64, -0.02], ["N", -2.15, 8.61, -4.42], ["N", -0.03, 10.84, -4.47], ["N", 2.03, 12.96, -4.37], ["N", 4.36, 15.12, -4.58], ["N", 0.11, 8.58, -2.13], ["Ta", 6.41, 8.32, -2.07], ["Ta", 0.13, 21.27, 4.06], ["Ta", 2.26, 2.11, -0.29], ["Ta", 8.68, 8.49, -0.13], ["Ta", -0.02, 8.69, -4.05], ["Ta", 2.16, 10.78, -4.28], ["Ta", -2.09, 4.28, -2.14], ["Ta", -0.05, 6.44, -2.21], ["Ta", 3.01, 7.89, -1.33], ["Ta", 4.27, 10.82, -2.28], ["Ta", -0.05, 4.45, -0.07], ["Ta", 6.42, 10.81, -0.06], ["Ta", 0.06, 2.11, 2.35], ["Ta", 2.11, 4.58, 2.3], ["Ta", 6.33, 8.61, 2.07], ["Ta", -4.38, 8.54, -4.34], ["Ta", -2.14, 10.73, -4.17], ["Ta", -0.17, 13.15, -4.59], ["Ta", 2.32, 15.06, -4.29], ["Ta", -4.39, 6.72, -2.1], ["Ta", 2.04, 13.01, -2.22], ["Ta", -2.2, 6.5, -0.08], ["Ta", -0.01, 8.49, -0.15], ["Ta", 2.05, 10.87, -0.08], ["Ta", 4.38, 13.09, 0.01], ["Ta", -2.04, 4.41, 2.45], ["Ta", 2.24, 8.3, 2.2], ["Ta", 4.34, 10.85, 2.16], ["Ta", 4.34, 8.53, 4.32], ["Ta", -4.31, 10.73, -2.09], ["Ta", -2.08, 13.05, -2.09], ["Ta", 0.05, 15.1, -2.13], ["Ta", 2.09, 17.18, -2.19], ["Ta", -2.1, 10.72, -0.14], ["Ta", 2.1, 15.09, -0.15], ["Ta", -4.35, 6.37, 2.15], ["Ta", -2.19, 8.46, 2.22], ["Ta", 0.03, 10.88, 2.17], ["Ta", 2.0, 12.92, 2.13], ["Ta", 4.45, 15.15, 2.22], ["Ta", -0.01, 8.3, 4.23], ["Ta", 2.03, 10.88, 4.2], ["Ta", 4.35, 12.83, 4.23], ["Ta", -2.25, 4.37, 6.39], ["Ta", 0.08, 6.3, 6.46], ["Ta", 2.12, 8.65, 6.57], ["Ta", 4.31, 10.8, 6.73], ["Ta", -6.3, 10.79, -0.12], ["Ta", -2.25, 15.04, -0.01], ["Ta", -0.06, 17.4, 0.03], ["Ta", -4.29, 10.77, 2.2], ["Ta", -2.16, 12.9, 1.97], ["Ta", -0.07, 15.07, 2.05], ["Ta", 2.09, 17.4, 2.27], ["Ta", -4.2, 8.63, 4.31], ["Ta", -2.16, 10.88, 4.29], ["Ta", 0.04, 12.97, 4.25], ["Ta", 2.03, 15.13, 4.46], ["Ta", -4.27, 6.38, 6.66], ["Ta", -2.05, 8.48, 6.65], ["Ta", -0.01, 10.7, 6.6], ["Ta", 2.01, 13.02, 6.47], ["Ta", 4.35, 15.12, 6.66], ["Ta", 2.12, 10.8, 8.68], ["Ta", -6.47, 12.89, 2.19], ["Ta", -4.27, 15.21, 2.17], ["Ta", -6.45, 10.89, 4.27], ["Ta", -4.28, 12.85, 4.32], ["Ta", -2.16, 15.26, 4.31], ["Ta", -0.06, 17.38, 4.28], ["Ta", -4.29, 10.75, 6.69], ["Ta", -2.03, 13.09, 6.38], ["Ta", 1.96, 17.31, 6.47], ["Ta", -4.37, 8.6, 8.69], ["Ta", 2.99, 5.06, -1.25], ["Ta", -6.45, 15.04, 4.15], ["Ta", -4.4, 17.26, 4.16], ["Ta", -2.2, 19.43, 4.12], ["Ta", -6.41, 13.0, 6.59]]}, "notes_on_the_results": {"doubts": ["Above about 300 µΩ·cm, localisation and the functionals' too small gaps matter, so the true value may be far higher.", "Even with no defects, the shaken crystal's atoms ended 0.14 Å (rms) from the sites that another functional gave, so the host is unstable, or its structure depends on the functional. Its own distortion is in these values and in the perfect crystal's.", "In a test in PBEsol, a small cell of this perfect crystal distorted by itself, so part of the value may come from the host's own distortion. "]}, "run_times": ["relaxations with the learned potential PET-MAD, and not DFT, 4 runs (183 to 208 atoms): 27 to 127 s each on 4 vCPUs (AMD EPYC, Intel Xeon).", "PBEsol relaxation, in VASP, 8 runs (183 to 208 atoms): 359 to 4,296 s each on 32 vCPUs (AMD EPYC).", "r²SCAN single point with optical matrix elements, in VASP, 6 runs (183 to 208 atoms): 1,016 to 1,878 s each on 32 vCPUs (AMD EPYC).", "PBEsol single point with optical matrix elements, in VASP, 6 runs (183 to 208 atoms): 541 to 1,244 s each on 32 vCPUs (AMD EPYC, Intel Xeon).", "LDA single point with optical matrix elements, in VASP, 6 runs (183 to 208 atoms): 616 to 1,094 s each on 32 vCPUs (AMD EPYC, Intel Xeon)."]}